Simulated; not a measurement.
{"formula": "Hf2RhGa3", "space_group": "Cm", "property": "relaxed structure and formation energy", "method": {"name": "r²SCAN", "program": "dft", "known_error": "On alloys and other crystals with few anions or none in our tests, it missed measured formation enthalpies by 0.05 eV per atom and volumes by 1.5% on average. Its competing phases and elements may have used any of our builds. Put on one zero, their energies agreed within 0.13 meV per atom in nine of ten, but about one magnetic run in fifty ended in another state."}, "notes": ["A learned potential took the relaxation's first steps, and DFT finished it. No distortion of lower symmetry was looked for, except any that an order of spins or orbitals brings, so the crystal may be unstable against one.", "The values with spin–orbit coupling rest on a further run, with no atom moved. All the others leave it out.", "The hull is built from a list of measured and predicted phases of these elements, in the same method. Most of those were relaxed by a learned potential and then loosely by DFT, which in a few left the potential's cell as it was.", "In our tests the cohesive energies of 22 transition metals missed by 0.4 eV per atom on average, and a compound carries its elements' errors in proportion.", "The states at the Fermi level are averaged over about 0.1 eV.", "A label such as Hf1 counts that element's sites, in the structure's order.", "The formation energy is relative to hcp Hf, fcc Rh and α-Ga.", "Our list of phases has no other structure of this formula, so none was compared."], "values": {"formation_energy_eV_per_atom": -0.644, "energy_above_hull_meV_per_atom": 62, "cohesive_energy_eV_per_atom": 5.09, "band_gap_eV": 0.0, "states_at_fermi_level_per_eV_per_atom": 0.46, "unenhanced_sommerfeld_coefficient_mJ_per_K2_per_mol_of_atoms": 1.08, "density_g_per_cm3": 10.98, "volume_Å3_per_atom": 16.86, "magnetic_order": "none", "formation_energy_with_spin_orbit_eV_per_atom": -0.644, "band_gap_with_spin_orbit_eV": 0.0, "states_at_fermi_level_with_spin_orbit_per_eV_per_atom": 0.46, "dimensions_of_bonding": 3, "is_polar": true, "nearest_neighbours_Å": {"Rh–Ga": 2.45, "Ga–Ga": 2.52, "Hf–Ga": 2.87, "Hf–Rh": 2.87}, "neighbours": {"Hf1": "9 Ga at 2.87 to 3.05 Å, 3 Rh (2 at 3.00 and 1 at 3.03 Å) and 2 Hf at 3.21 and 3.24 Å", "Hf2": "3 Rh (1 at 2.87 and 2 at 2.94 Å), 9 Ga at 2.89 to 3.19 Å and 2 Hf at 3.21 and 3.24 Å", "Rh": "4 Ga (1 at 2.45, 2 at 2.46 and 1 at 2.59 Å) and 6 Hf at 2.87 to 3.03 Å", "Ga1": "3 Ga (2 at 2.52 and 1 at 2.54 Å), 1 Rh at 2.59 Å and 6 Hf at 2.91 to 3.05 Å", "Ga2": "1 Rh at 2.45 Å, 3 Ga (2 at 2.52 and 1 at 2.81 Å) and 6 Hf at 2.87 to 3.19 Å", "Ga3": "2 Rh at 2.46 Å, 2 Ga at 2.54 and 2.81 Å and 6 Hf at 2.89 to 3.04 Å"}, "lowest_mixture_of_other_formulas": [{"formula": "HfRhGa2", "space_group": "I4mm", "share_of_atoms": 0.667, "formation_energy_eV_per_atom": -0.757, "structure_is_from": "Alexandria"}, {"formula": "HfGa", "space_group": "I4_1/amd", "share_of_atoms": 0.333, "formation_energy_eV_per_atom": -0.604, "structure_is_by_analogy": true}], "energy_above_that_mixture_meV_per_atom": 62}, "structure": {"cell": {"a": 9.752, "b": 4.278, "c": 6.367, "beta": 130.38}, "sites": [["Hf", "2a", 0, 0, 0], ["Hf", "2a", 0.0692, 0, 0.5717], ["Rh", "2a", 0.3646, 0, 0.5754], ["Ga", "2a", 0.3671, 0, 0.1714], ["Ga", "2a", 0.6901, 0, 0.9616], ["Ga", "2a", 0.7003, 0, 0.4136]], "relaxed_in": "r²SCAN", "before_relaxation": {"source": "a guess, made by putting other elements into a known structure and scaling its cell", "space_group": "Cm", "cell": {"a": 9.875, "b": 4.192, "c": 6.574, "beta": 130.95}, "sites": [["Hf", "2a", 0, 0, 0], ["Hf", "2a", 0.0854, 0, 0.5856], ["Rh", "2a", 0.3753, 0, 0.5771], ["Ga", "2a", 0.3788, 0, 0.1896], ["Ga", "2a", 0.6887, 0, 0.9654], ["Ga", "2a", 0.7188, 0, 0.4242]]}}, "notes_on_the_results": {"notes": ["The HfGa in the mixture lies 29 meV per atom below a measured form, which is in space group Pbcm (COD 1522450).", "No lower state came from starting with parallel or opposed spins."]}, "run_times": {"relaxation_and_ground_state": ["The learned potential PET-MAD, first guess at the structure, which DFT may not use (6 atoms): 11 s on 4 vCPUs (AMD EPYC).", "r²SCAN single point, 7 runs (6 atoms): from 19 s (320 k-points, light settings) to 96 s (864 k-points) on 4 vCPUs (Intel Xeon), summing to 5.1 min.", "r²SCAN single point, 4 runs (12 atoms, spin-polarised, light settings): from 26 s to 40 s (both of those: 180 k-points) on 16 vCPUs (Intel Xeon), summing to 2.1 min.", "r²SCAN relaxation (6 atoms, 360 k-points, 7 steps): 24 s on 16 vCPUs (Intel Xeon).", "r²SCAN single point with band energies (6 atoms, 486 k-points, bands at 578 k-points): 11 s on 16 vCPUs (AMD EPYC).", "r²SCAN single point with density of states (6 atoms, 192 k-points, 1,536-point k-mesh for the density of states): 11 s on 16 vCPUs (AMD EPYC).", "r²SCAN+SOC single point with density of states (6 atoms, 192 k-points, 1,536-point k-mesh for the density of states): 29 s on 16 vCPUs (AMD EPYC).", "Together these used 74 vCPU-minutes."]}}